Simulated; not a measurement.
{"formula": "AgMnO4", "space_group": "P2_1/c", "property": "point defect", "of": {"defect": "Cr on Mn's site"}, "method": {"name": "HSE06 supercell at one k-point, with the atoms held where r²SCAN left them after a search in PBEsol, and corrected for its size", "program": "VASP 6.6.1, with our DFT code for the band gap and the permittivities, and pydefect 0.10.1 for the correction", "known_error": "Twelve levels of V to Ni in five semiconductors, none an oxide or halide, lay 0.2 eV too near the valence band on average and up to 0.75."}, "notes": ["Charges from +3 to −1 were calculated, in a supercell of 96 atoms whose images lie 11.1 Å apart. There, at one mean-value k-point, away from Γ, VASP relaxed 21 defect structures with PBEsol, and then, with r²SCAN, the best at each charge that the defect held. A relaxation stops, often at its first step in the second functional, once it is predicted to gain under 4 meV more in the first or 8 meV in the second, and that gain is counted. One that runs out of steps may have up to 50 meV left. The size correction (after Kumagai and Oba) uses a static permittivity of 9.5 to 12.7 by axis.", "The remaining notes are on the crystal's structure and ground state.", "r²SCAN puts Cu's and Ag's filled d levels too high, so such a compound's gap is typically 0.8 to 1.5 eV too narrow, and can close."], "caution": "Some of these results are doubtful; see the notes after them.", "structure": {"cell": {"a": 5.568, "b": 8.269, "c": 8.687, "beta": 126.11}, "sites": [["Ag", "4e", 0.0986, 0.0395, 0.343], ["Mn", "4e", 0.3915, 0.6884, 0.6532], ["O", "4e", 0.1973, 0.646, 0.0892], ["O", "4e", 0.23, 0.5612, 0.4826], ["O", "4e", 0.2818, 0.2264, 0.788], ["O", "4e", 0.4212, 0.6152, 0.8369]], "relaxed_in": "r²SCAN", "starting_structure": "a measured one from the Crystallography Open Database"}, "values": {"stable_charges": null, "transition_levels": null}, "ground_state": {"method": "r²SCAN", "program": "our DFT code", "energy_above_hull_meV_per_atom": 75, "magnetic_order": "none"}, "notes_on_the_results": {"notes": ["VASP then ran HSE06 on three of the defect's structures and on the perfect cell, with the atoms held. Those are the states that were stable in r²SCAN or might become so, with any other spin that lay lowest in PBEsol but that neither of the two could hold, and the hybrid hasn't tested any other charge. The valence-band top is the perfect cell's highest level, moved by r²SCAN's step from its k-point to the true top, and the gap of 1.4 eV is HSE06's by our DFT code.", "Its levels in HSE06 aren't settled, since not every run finished soundly.", "Counting from the valence-band top, the study from r²SCAN's energies, in the same gap, has (0/−1) at 0.20 eV.", "These further numbers aren't settled. By HSE06's own states, at 0 and −1, (0/−1) lies 0.46 eV above the valence-band top. The energy of so spread a hole depends on the cell. At its one k-point, the perfect crystal's highest filled level lies 0.09 eV below the valence-band top, and the hole gains up to 0.10 eV by exchange with itself.", "Another form of this crystal is 5 meV per atom lower, so this one may be unstable to a distortion that this supercell can't hold."]}, "run_times": {"this_property": ["Our DFT code, r²SCAN single point (24 atoms, 36 k-points): 14 s on 4 vCPUs (Intel Xeon 6975P-C).", "Our DFT code, HSE06 single point with band energies (24 atoms, 54 k-points, bands at 2 k-points): 3.3 min on 16 vCPUs (AMD EPYC).", "Our DFT code, r²SCAN single point with band energies (24 atoms, 60 k-points, bands at 4 k-points): 20 s on 16 vCPUs (Intel Xeon).", "Our DFT code, r²SCAN DFPT Γ-point phonons, permittivity and Born charges with their ground state (24 atoms, 120 k-points, further k-points of its own for the field's response): 10 min on 16 vCPUs (Intel Xeon).", "pydefect, finite-size charge corrections, 23 runs: 2 to 5 s each on 4 vCPUs (AMD EPYC), summing to 63 s.", "Its runs, timed or not, include those on the perfect crystal, and the semilocal search for the defect's structures."]}}